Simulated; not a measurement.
{"formula": "Mg3NiO4", "space_group": "Pm-3m", "property": "refractive index and optical absorption", "method": {"name": "r²SCAN+U by independent particles, moved to HSE06's gap, without excitons, local fields, phonons or spin–orbit coupling", "program": "dft", "known_error": "We have no test on magnets, and in our tests on 54 other crystals with direct gaps over 1.2 eV, it missed the refractive index measured below the gap by 3% on average."}, "notes": ["In a magnet one shift for all transitions is crude, and those within an ion's own shell, which colour many such crystals, are missing.", "The onsets share the error of HSE06's gap. In our tests on 44 magnetic insulators of 3d metals, HSE06 missed the measured gap, mostly an edge of absorption, by 0.7 eV on average, and was usually too wide.", "The remaining notes are on the crystal's structure and ground state.", "In our tests on oxides of divalent Mn or Ni, the gap in r²SCAN with a U was mostly too narrow, by up to 1.8 eV.", "r²SCAN+U can choose the wrong magnetic order, or give one to a crystal that really has none."], "values": {"refractive_index_at_long_wavelengths": 1.82, "electronic_permittivity": 3.31, "refractive_index_at_589_nm": 1.85, "abbe_number": 39, "onset_of_direct_absorption_at_1_per_μm_eV": 5.48, "onset_above_band_gap_eV": 0.4, "onset_of_direct_absorption_at_10_per_μm_eV": 5.48, "direct_absorption_at_589_nm_per_μm": 0, "efficiency_of_an_ideal_solar_cell_0.5_μm_thick_by_direct_absorption_percent": 0.0}, "structure": {"cell": {"a": 4.201}, "sites": [["Mg", "3c", 0, 0.5, 0.5], ["Ni", "1a", 0, 0, 0], ["O", "1b", 0.5, 0.5, 0.5], ["O", "3d", 0.5, 0, 0]], "relaxed_in": "r²SCAN+U (U = 2.4 eV on Ni)", "starting_structure": "a calculated one from the Materials Project"}, "ground_state": {"method": "r²SCAN+U", "program": "dft", "energy_above_hull_meV_per_atom": 0, "magnetic_order": "antiferromagnetic"}, "notes_on_the_results": {"notes": ["Every transition is moved up by 1.18 eV, which makes the least direct gap 5.48 eV, as in HSE06. The band gap in HSE06 is 5.08 eV, and without phonons nothing is absorbed between the two.", "The transition across r²SCAN+U's least direct gap is weak: its Kane energy 2|p|²/m is 0.39 eV, as a mean over polarisations. The first transition at that point whose mean Kane energy is 1 eV or more lies 2.38 eV higher. But absorption is strong just above that gap, so the transition across the least direct gap doesn't describe the edge.", "Up to 12 eV, the mean ε₂, smoothed, has peaks of 4.4 at 5.7 eV and 2.1 at 7.8 eV."]}, "run_times": {"this_property": ["HSE06 single point with band energies (16 atoms, 4×4×4 k-mesh, bands at 1 k-point, spin-polarised): 40 s on 16 vCPUs (AMD EPYC).", "r²SCAN+U single point with independent-particle optics, 2 runs (16 atoms, 7×7×7 k-mesh, spin-polarised): 39 s (1 k-point for the optics, 35 empty bands) and 9.1 min (48 empty bands) on 4 vCPUs (Intel Xeon).", "Together these used 50 vCPU-minutes."]}}